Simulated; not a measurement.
{"pair": "Si–Se", "atomic_numbers": [14, 34], "series": ["Short-range repulsion between Si and another atom", "Short-range repulsion between Se and another atom"], "about": "The energy of two neutral atoms as they're pushed together, over that of the separate atoms in the same method. It sets how an ion scatters and slows in plasma etching, sputtering and implantation. Each value is that of the lowest electronic state found with the nuclei at rest. A real collision can be too fast to stay in that state, and can eject electrons, and in a solid the neighbours change the last few eV.", "method": "All-electron calculations in PySCF, spin-unrestricted, with scalar relativity (spin-free X2C), Gaussian nuclei, density fitting and no spin–orbit coupling. The basis is Dyall's uncontracted all-electron triple-zeta one, to which we added even-tempered diffuse functions, and d and f functions in its gaps. It has no counterpoise correction. Of the functionals, r²SCAN is the main one, and only ωB97M-V has a term for dispersion.", "search": "At each distance r²SCAN searched the spins and the numbers of filled σ, π, δ and φ orbitals, in the like double-zeta basis, with real orbitals and the symmetry C2v. It moved one electron at a time, tried the neighbouring distances' configurations and orbitals, and tried opposite spins on the two atoms. The other methods ranked up to twelve of its configurations within 2 eV of its lowest, in that basis. Its own lowest few and each of theirs were then run in the triple-zeta basis, where each method gives its lowest. They all start from r²SCAN's orbitals, so they can miss a state that it puts higher or lacks, as where Hartree–Fock would part the two spins further, or slide into another of the same symmetry. No solution's stability was tested, so one may be a saddle point, and too high. For each free atom, up to eight within 2 eV were run in every method. A d-block atom was also run from every high-spin filling of its s and d orbitals, and of their hybrids. Under about 100 eV, Hartree–Fock then made a like search of its own for the pair, and gives the lower of its two results. MP2 and CCSD(T) weren't run on that search's states.", "correlated_methods": "CCSD(T) is unrestricted MP2 in the triple-zeta basis, plus the difference between CCSD(T) and MP2 in the double-zeta one, without its highest empty orbitals. For the pair it's the lowest over the configurations that are lowest in r²SCAN, ωB97M-V or MP2. A run with an amplitude over 0.6 has broken down, and isn't counted, for the pair or for an atom. CCSD(T) also needs the same Hartree–Fock determinant in both bases. So under 100 eV it isn't given where a jump in the difference between their MP2 correlation energies suggests otherwise, as at about 0.2% of points. MP2 and CCSD(T) correlate the outer 36 of the 48 electrons, and are given only at distances where a gap still lies between those and the rest. In MP2 tests of four heavy pairs that freeze shallow shells, that raised the repulsion by up to 4% at 20 to 110 eV, and by up to 16% at a few eV.", "formulas": "ZBL, Kr–C and Molière aren't calculations of this pair. They're the general screened Coulomb formulas that simulators of sputtering and implantation use, with the last two on Firsov's screening length, as in SDTrimSP's manual (Mutzke et al., report IPP 2019-02).", "numerical_checks": "A sample of 89 pairs was searched again, about twice as widely. Atoms with open d shells are the hardest to search, and there is one such atom in 39 of those pairs, and two in 14. Of the sample's 1845 distances, the second search was over 0.05 eV lower at 5 (at worst by 0.08 eV, for Mg–La at 2.2 Å, or 4% of its energy of 2.11 eV), and the first at 4 (at worst by 0.12 eV, for Br–Zr at 2 Å, or 7.1% of its energy of -1.67 eV). At 24 test geometries of 12 pairs, a much finer grid, exact integrals on the same density, and dropping fewer nearly dependent functions each moved r²SCAN's repulsion by at most 0.004 eV, and at most 0.7%.", "lab_check": "This sort of pair hasn't been checked against measurements, which we have only for pairs of noble gases. Pairs of noble gases missed our check against 26 curves of 14 pairs, which were fitted to the scattering of fast beams between 1954 and 1974, and mostly come from one review (Leonas, Sov. Phys. Usp. 15, 266 (1973)). At the middles of those curves, from 0.4 to 78 eV, r²SCAN's closest approach is off by a mean 5.4% (the mark was 5%, the signed mean is +3.7% and the worst 13%), CCSD(T)'s by 5.4% and the ZBL formula's by 9.7%. In its changes between pairs, of a mean 0.61 Å, r²SCAN is off by 21% (the mark was a third), with the right sign in 219 of the 222 over 0.1 Å.", "free_atoms_in_r²SCAN": {"Si": {"spin": 2, "highest_filled_level_eV": -4.9}, "Se": {"spin": 2, "highest_filled_level_eV": -5.98}}, "energies_eV": [{"distance_Å": 0.2, "r²SCAN": 9024.8, "LDA": 9007.2, "PBE0": 9021.6, "ωB97M-V": 9025.8, "Hartree–Fock": 9034.9, "MP2": 9027.5, "CCSD(T)": 9028.3, "ZBL": 8837.5, "Kr–C": 8886.6, "Molière": 8605.5}, {"distance_Å": 0.25, "r²SCAN": 5634.8, "LDA": 5620.4, "PBE0": 5632.9, "ωB97M-V": 5636.6, "Hartree–Fock": 5646.3, "MP2": 5637.7, "CCSD(T)": 5638.9, "ZBL": 5486.6, "Kr–C": 5580.8, "Molière": 5503.5}, {"distance_Å": 0.3, "r²SCAN": 3660.3, "LDA": 3648.5, "PBE0": 3658.7, "ωB97M-V": 3661.9, "Hartree–Fock": 3668.9, "MP2": 3662.2, "CCSD(T)": 3663.0, "ZBL": 3602.7, "Kr–C": 3707.6, "Molière": 3756.7}, {"distance_Å": 0.35, "r²SCAN": 2479.4, "LDA": 2469.3, "PBE0": 2477.8, "ωB97M-V": 2480.4, "Hartree–Fock": 2485.8, "MP2": 2480.1, "CCSD(T)": 2480.6, "ZBL": 2465.9, "Kr–C": 2563.0, "Molière": 2684.6}, {"distance_Å": 0.4, "r²SCAN": 1751.7, "LDA": 1742.8, "PBE0": 1750.3, "ωB97M-V": 1752.6, "Hartree–Fock": 1757.4, "MP2": 1752.2, "CCSD(T)": 1752.6, "ZBL": 1743.4, "Kr–C": 1825.7, "Molière": 1983.0}, {"distance_Å": 0.45, "r²SCAN": 1285.3, "LDA": 1277.2, "PBE0": 1284.1, "ωB97M-V": 1286.1, "Hartree–Fock": 1291.1, "MP2": 1285.8, "CCSD(T)": 1286.3, "ZBL": 1265.4, "Kr–C": 1331.8, "Molière": 1500.6}, {"distance_Å": 0.5, "r²SCAN": 967.6, "LDA": 960.3, "PBE0": 966.9, "ωB97M-V": 968.5, "Hartree–Fock": 974.5, "MP2": 968.5, "CCSD(T)": 969.3, "ZBL": 938.4, "Kr–C": 990.9, "Molière": 1156.3}, {"distance_Å": 0.6, "r²SCAN": 550.2, "LDA": 545.1, "PBE0": 550.0, "ωB97M-V": 551.0, "Hartree–Fock": 555.1, "MP2": 550.3, "CCSD(T)": 551.0, "ZBL": 543.1, "Kr–C": 575.2, "Molière": 713.5}, {"distance_Å": 0.7, "r²SCAN": 316.9, "LDA": 313.0, "PBE0": 316.8, "ωB97M-V": 317.2, "Hartree–Fock": 320.2, "MP2": 316.3, "CCSD(T)": 316.7, "ZBL": 331.0, "Kr–C": 351.1, "Molière": 455.9}, {"distance_Å": 0.8, "r²SCAN": 192.8, "LDA": 189.7, "PBE0": 192.8, "ωB97M-V": 193.1, "Hartree–Fock": 195.8, "MP2": 192.3, "CCSD(T)": 192.7, "ZBL": 209.7, "Kr–C": 222.6, "Molière": 298.3}, {"distance_Å": 0.9, "r²SCAN": 123.4, "LDA": 120.8, "PBE0": 123.5, "ωB97M-V": 123.6, "Hartree–Fock": 126.3, "MP2": 123.0, "CCSD(T)": 123.4, "ZBL": 136.9, "Kr–C": 145.5, "Molière": 198.5}, {"distance_Å": 1.0, "r²SCAN": 81.25, "LDA": 78.96, "PBE0": 81.34, "ωB97M-V": 81.35, "Hartree–Fock": 84.13, "MP2": 80.92, "CCSD(T)": 81.38, "ZBL": 91.47, "Kr–C": 97.27, "Molière": 133.8}, {"distance_Å": 1.1, "r²SCAN": 53.48, "LDA": 51.39, "PBE0": 53.53, "ωB97M-V": 53.48, "Hartree–Fock": 56.3, "MP2": 53.16, "CCSD(T)": 53.64, "ZBL": 62.38, "Kr–C": 66.23, "Molière": 91.11}, {"distance_Å": 1.2, "r²SCAN": 34.12, "LDA": 32.2, "PBE0": 34.15, "ωB97M-V": 34.04, "Hartree–Fock": 36.84, "MP2": 33.78, "CCSD(T)": 34.27, "ZBL": 43.29, "Kr–C": 45.75, "Molière": 62.57}, {"distance_Å": 1.3, "r²SCAN": 20.42, "LDA": 18.67, "PBE0": 20.44, "ωB97M-V": 20.29, "Hartree–Fock": 23.01, "MP2": 20.07, "CCSD(T)": 20.56, "ZBL": 30.52, "Kr–C": 31.96, "Molière": 43.27}, {"distance_Å": 1.4, "r²SCAN": 10.85, "LDA": 9.285, "PBE0": 10.88, "ωB97M-V": 10.72, "Hartree–Fock": 13.32, "MP2": 10.53, "CCSD(T)": 10.99, "ZBL": 21.82, "Kr–C": 22.53, "Molière": 30.11}, {"distance_Å": 1.5, "r²SCAN": 4.347, "LDA": 2.937, "PBE0": 4.392, "ωB97M-V": 4.223, "Hartree–Fock": 6.711, "MP2": 4.07, "CCSD(T)": 4.496, "ZBL": 15.81, "Kr–C": 16.0, "Molière": 21.05}, {"distance_Å": 1.6, "r²SCAN": 0.055, "LDA": -1.229, "PBE0": 0.116, "ωB97M-V": -0.049, "Hartree–Fock": 2.353, "MP2": -0.176, "CCSD(T)": 0.213, "ZBL": 11.6, "Kr–C": 11.43, "Molière": 14.79}, {"distance_Å": 1.8, "r²SCAN": -4.3, "LDA": -5.432, "PBE0": -4.214, "ωB97M-V": -4.346, "Hartree–Fock": -2.034, "MP2": -4.452, "CCSD(T)": -4.126, "ZBL": 6.445, "Kr–C": 5.924, "Molière": 7.379}, {"distance_Å": 2.0, "r²SCAN": -5.558, "LDA": -6.631, "PBE0": -5.447, "ωB97M-V": -5.523, "Hartree–Fock": -3.215, "MP2": -5.645, "CCSD(T)": -5.371, "ZBL": 3.722, "Kr–C": 3.115, "Molière": 3.728}], "closest_approach": {"about": "The turning point of a head-on collision with that energy in the centre-of-mass frame, by interpolating each method's energies.", "values": [{"energy_eV": 1, "distance_Å": {"r²SCAN": 1.573, "LDA": 1.541, "PBE0": 1.575, "ωB97M-V": 1.57, "Hartree–Fock": 1.643, "MP2": 1.567, "CCSD(T)": 1.577, "ZBL": 2.529, "Kr–C": 2.362, "Molière": 2.394}, "formulas'_errors_in_%_of_r²SCAN's_distance": {"ZBL": 60.8, "Kr–C": 50.1, "Molière": 52.1}, "of_the_methods_but_Hartree–Fock": {"spread_in_%_of_r²SCAN's_distance": 2.3, "against_ZBL": "all stop the atoms closer together"}}, {"energy_eV": 3, "distance_Å": {"r²SCAN": 1.527, "LDA": 1.499, "PBE0": 1.528, "ωB97M-V": 1.524, "Hartree–Fock": 1.582, "MP2": 1.521, "CCSD(T)": 1.53, "ZBL": 2.082, "Kr–C": 2.012, "Molière": 2.064}, "formulas'_errors_in_%_of_r²SCAN's_distance": {"ZBL": 36.4, "Kr–C": 31.8, "Molière": 35.2}, "of_the_methods_but_Hartree–Fock": {"spread_in_%_of_r²SCAN's_distance": 2.0, "against_ZBL": "all stop the atoms closer together"}}, {"energy_eV": 10, "distance_Å": {"r²SCAN": 1.411, "LDA": 1.391, "PBE0": 1.412, "ωB97M-V": 1.409, "Hartree–Fock": 1.445, "MP2": 1.407, "CCSD(T)": 1.413, "ZBL": 1.649, "Kr–C": 1.64, "Molière": 1.712}, "formulas'_errors_in_%_of_r²SCAN's_distance": {"ZBL": 16.9, "Kr–C": 16.2, "Molière": 21.3}, "of_the_methods_but_Hartree–Fock": {"spread_in_%_of_r²SCAN's_distance": 1.6, "against_ZBL": "all stop the atoms closer together"}}, {"energy_eV": 30, "distance_Å": {"r²SCAN": 1.227, "LDA": 1.214, "PBE0": 1.227, "ωB97M-V": 1.226, "Hartree–Fock": 1.245, "MP2": 1.224, "CCSD(T)": 1.228, "ZBL": 1.305, "Kr–C": 1.318, "Molière": 1.401}, "formulas'_errors_in_%_of_r²SCAN's_distance": {"ZBL": 6.4, "Kr–C": 7.4, "Molière": 14.2}, "of_the_methods_but_Hartree–Fock": {"spread_in_%_of_r²SCAN's_distance": 1.1, "against_ZBL": "all stop the atoms closer together"}}, {"energy_eV": 100, "distance_Å": {"r²SCAN": 0.95, "LDA": 0.944, "PBE0": 0.95, "ωB97M-V": 0.95, "Hartree–Fock": 0.957, "MP2": 0.949, "CCSD(T)": 0.95, "ZBL": 0.977, "Kr–C": 0.993, "Molière": 1.076}, "formulas'_errors_in_%_of_r²SCAN's_distance": {"ZBL": 2.9, "Kr–C": 4.5, "Molière": 13.2}, "of_the_methods_but_Hartree–Fock": {"spread_in_%_of_r²SCAN's_distance": 0.7, "against_ZBL": "all stop the atoms closer together"}}, {"energy_eV": 300, "distance_Å": {"r²SCAN": 0.711, "LDA": 0.708, "PBE0": 0.71, "ωB97M-V": 0.711, "Hartree–Fock": 0.713, "MP2": 0.71, "CCSD(T)": 0.71, "ZBL": 0.721, "Kr–C": 0.734, "Molière": 0.799}, "formulas'_errors_in_%_of_r²SCAN's_distance": {"ZBL": 1.5, "Kr–C": 3.3, "Molière": 12.4}, "of_the_methods_but_Hartree–Fock": {"spread_in_%_of_r²SCAN's_distance": 0.4, "against_ZBL": "all stop the atoms closer together"}}, {"energy_eV": 1000, "distance_Å": {"r²SCAN": 0.4942, "LDA": 0.4929, "PBE0": 0.4941, "ωB97M-V": 0.4944, "Hartree–Fock": 0.4954, "MP2": 0.4944, "CCSD(T)": 0.4945, "ZBL": 0.4891, "Kr–C": 0.4984, "Molière": 0.529}, "formulas'_errors_in_%_of_r²SCAN's_distance": {"ZBL": -1.0, "Kr–C": 0.8, "Molière": 7.1}, "of_the_methods_but_Hartree–Fock": {"spread_in_%_of_r²SCAN's_distance": 0.3, "against_ZBL": "all stop the atoms farther apart"}}, {"energy_eV": 3000, "distance_Å": {"r²SCAN": 0.3249, "LDA": 0.3244, "PBE0": 0.3248, "ωB97M-V": 0.3249, "Hartree–Fock": 0.3252, "MP2": 0.3249, "CCSD(T)": 0.3249, "ZBL": 0.3235, "Kr–C": 0.3281, "Molière": 0.3328}, "formulas'_errors_in_%_of_r²SCAN's_distance": {"ZBL": -0.4, "Kr–C": 1.0, "Molière": 2.5}, "of_the_methods_but_Hartree–Fock": {"spread_in_%_of_r²SCAN's_distance": 0.2, "against_ZBL": "all stop the atoms farther apart"}}]}, "momentum_transfer_cross_section": {"about": "The classical scattering integral of 1 − cos θ over the impact area, at that energy in the centre-of-mass frame, by our own quadrature. A calculated curve counts only where it's positive, so the pair's attraction is left out. The nuclear stopping is the energy that the moving atom loses to one at rest, integrated over the impact area, and so is that area times half its loss in a head-on collision. It's for the elements' mean masses, and leaves out electronic stopping.", "values": [{"energy_eV": 100, "area_Å²": {"r²SCAN": 3.44, "LDA": 3.39, "PBE0": 3.44, "ωB97M-V": 3.44, "Hartree–Fock": 3.5, "MP2": 3.43, "CCSD(T)": 3.44, "ZBL": 3.6, "Kr–C": 3.71, "Molière": 4.3}, "formulas'_errors_in_%_of_r²SCAN's_area": {"ZBL": 4.6, "Kr–C": 8.0, "Molière": 25.2}, "nuclear_stopping": {"Si on Se": {"energy_in_the_laboratory_eV": 136, "eV_Å²": {"r²SCAN": 180.0, "ZBL": 189.0}}, "Se on Si": {"energy_in_the_laboratory_eV": 381, "eV_Å²": {"r²SCAN": 507.0, "ZBL": 531.0}}}}, {"energy_eV": 300, "area_Å²": {"r²SCAN": 1.96, "LDA": 1.95, "PBE0": 1.96, "ωB97M-V": 1.97, "Hartree–Fock": 1.98, "MP2": 1.96, "CCSD(T)": 1.96, "ZBL": 2.03, "Kr–C": 2.1, "Molière": 2.49}, "formulas'_errors_in_%_of_r²SCAN's_area": {"ZBL": 3.2, "Kr–C": 6.9, "Molière": 26.8}, "nuclear_stopping": {"Si on Se": {"energy_in_the_laboratory_eV": 407, "eV_Å²": {"r²SCAN": 309.0, "ZBL": 319.0}}, "Se on Si": {"energy_in_the_laboratory_eV": 1144, "eV_Å²": {"r²SCAN": 869.0, "ZBL": 897.0}}}}, {"energy_eV": 1000, "area_Å²": {"r²SCAN": 0.99, "LDA": 0.985, "PBE0": 0.99, "ωB97M-V": 0.991, "Hartree–Fock": 0.995, "MP2": 0.99, "CCSD(T)": 0.991, "ZBL": 0.978, "Kr–C": 1.02, "Molière": 1.18}, "formulas'_errors_in_%_of_r²SCAN's_area": {"ZBL": -1.2, "Kr–C": 2.6, "Molière": 19.2}, "nuclear_stopping": {"Si on Se": {"energy_in_the_laboratory_eV": 1356, "eV_Å²": {"r²SCAN": 520.0, "ZBL": 513.0}}, "Se on Si": {"energy_in_the_laboratory_eV": 3812, "eV_Å²": {"r²SCAN": 1460.0, "ZBL": 1440.0}}}}, {"energy_eV": 3000, "area_Å²": {"r²SCAN": 0.458, "LDA": 0.456, "PBE0": 0.457, "ωB97M-V": 0.458, "Hartree–Fock": 0.459, "MP2": 0.458, "CCSD(T)": 0.458, "ZBL": 0.453, "Kr–C": 0.469, "Molière": 0.506}, "formulas'_errors_in_%_of_r²SCAN's_area": {"ZBL": -1.1, "Kr–C": 2.4, "Molière": 10.7}, "nuclear_stopping": {"Si on Se": {"energy_in_the_laboratory_eV": 4067, "eV_Å²": {"r²SCAN": 720.0, "ZBL": 713.0}}, "Se on Si": {"energy_in_the_laboratory_eV": 11436, "eV_Å²": {"r²SCAN": 2030.0, "ZBL": 2000.0}}}}]}, "electronic_states": {"about": "In r²SCAN. The screening is the energy as a share of the bare nuclei's repulsion. The spin is the excess of electrons with one spin over those with the other, or 2S. Where S² is well over S(S + 1), the determinant mixes several spin states, and its spin needn't be the true ground state's. Other methods' spins are given where their lowest configuration's differs. A dipole is positive if the second atom's end is. The next configuration's energy is over the lowest's, and is given only where one that was run lies within 1 eV. It has to differ in its numbers of σ, π, δ or φ electrons, or of doubly filled orbitals.", "values": [{"distance_Å": 0.2, "screening": 0.263, "electrons": "21 σ, 20 π, 7 δ", "spin": 2, "S²": 2.0, "highest_filled_level_eV": -3.99, "dipole_D": -0.23, "starts_tried": 16}, {"distance_Å": 0.25, "screening": 0.206, "electrons": "21 σ, 21 π, 6 δ", "spin": 4, "S²": 6.0, "highest_filled_level_eV": -3.31, "dipole_D": -0.25, "starts_tried": 17}, {"distance_Å": 0.3, "screening": 0.16, "electrons": "21 σ, 22 π, 5 δ", "spin": 4, "S²": 6.0, "highest_filled_level_eV": -2.98, "dipole_D": -1.11, "next_configuration_eV": 0.69, "starts_tried": 20}, {"distance_Å": 0.35, "screening": 0.127, "electrons": "22 σ, 22 π, 4 δ", "spin": 2, "S²": 2.01, "highest_filled_level_eV": -3.7, "dipole_D": -0.84, "next_configuration_eV": 0.23, "starts_tried": 20}, {"distance_Å": 0.4, "screening": 0.102, "electrons": "22 σ, 22 π, 4 δ", "spin": 2, "S²": 2.01, "highest_filled_level_eV": -3.58, "dipole_D": -1.15, "next_configuration_eV": 0.65, "starts_tried": 20}, {"distance_Å": 0.45, "screening": 0.0844, "electrons": "22 σ, 22 π, 4 δ", "spin": 2, "S²": 2.01, "highest_filled_level_eV": -2.9, "dipole_D": -1.06, "next_configuration_eV": 0.15, "starts_tried": 17}, {"distance_Å": 0.5, "screening": 0.0706, "electrons": "22 σ, 21 π, 5 δ", "spin": 2, "S²": 2.01, "highest_filled_level_eV": -2.23, "dipole_D": 0.37, "next_configuration_eV": 0.11, "starts_tried": 20}, {"distance_Å": 0.6, "screening": 0.0482, "electrons": "22 σ, 22 π, 4 δ", "spin": 2, "S²": 2.01, "highest_filled_level_eV": -1.92, "dipole_D": 0.43, "next_configuration_eV": 0.03, "starts_tried": 18}, {"distance_Å": 0.7, "screening": 0.0324, "electrons": "24 σ, 20 π, 4 δ", "spin": 0, "S²": 0.0, "highest_filled_level_eV": -2.89, "dipole_D": 2.08, "next_configuration_eV": 0.57, "starts_tried": 15}, {"distance_Å": 0.8, "screening": 0.0225, "electrons": "24 σ, 20 π, 4 δ", "spin": 0, "S²": 0.0, "highest_filled_level_eV": -3.22, "dipole_D": 2.1, "starts_tried": 13}, {"distance_Å": 0.9, "screening": 0.0162, "electrons": "24 σ, 20 π, 4 δ", "spin": 0, "S²": 0.0, "highest_filled_level_eV": -3.47, "dipole_D": 1.91, "starts_tried": 12}, {"distance_Å": 1.0, "screening": 0.0119, "electrons": "24 σ, 20 π, 4 δ", "spin": 0, "S²": 0.0, "highest_filled_level_eV": -3.79, "dipole_D": 1.65, "starts_tried": 8}, {"distance_Å": 1.1, "screening": 0.00858, "electrons": "24 σ, 20 π, 4 δ", "spin": 0, "S²": 0.0, "highest_filled_level_eV": -4.24, "dipole_D": 1.37, "starts_tried": 7}, {"distance_Å": 1.2, "screening": 0.00597, "electrons": "24 σ, 20 π, 4 δ", "spin": 0, "S²": 0.0, "highest_filled_level_eV": -4.75, "dipole_D": 1.13, "starts_tried": 19}, {"distance_Å": 1.3, "screening": 0.00387, "electrons": "24 σ, 20 π, 4 δ", "spin": 0, "S²": 0.0, "highest_filled_level_eV": -5.25, "dipole_D": 0.93, "starts_tried": 16}, {"distance_Å": 1.4, "screening": 0.00222, "electrons": "24 σ, 20 π, 4 δ", "spin": 0, "S²": 0.0, "highest_filled_level_eV": -5.65, "dipole_D": 0.75, "starts_tried": 15}, {"distance_Å": 1.5, "screening": 0.000951, "electrons": "24 σ, 20 π, 4 δ", "spin": 0, "S²": 0.0, "highest_filled_level_eV": -5.98, "dipole_D": 0.55, "starts_tried": 15}, {"distance_Å": 1.6, "screening": 1.29e-05, "electrons": "24 σ, 20 π, 4 δ", "spin": 0, "S²": 0.0, "highest_filled_level_eV": -6.24, "dipole_D": 0.31, "starts_tried": 15}, {"distance_Å": 1.8, "screening": -0.00113, "electrons": "24 σ, 20 π, 4 δ", "spin": 0, "S²": 0.0, "highest_filled_level_eV": -6.64, "dipole_D": -0.3, "starts_tried": 15}, {"distance_Å": 2.0, "screening": -0.00162, "electrons": "24 σ, 20 π, 4 δ", "spin": 0, "S²": 0.0, "highest_filled_level_eV": -6.91, "dipole_D": -1.01, "starts_tried": 19}]}, "convergence_with_the_basis": [{"distance_Å": 0.35, "r²SCAN_eV": {"double_zeta": 2505.6, "triple_zeta": 2479.4, "quadruple_zeta": 2477.1}, "triple_over_quadruple_in_%": 0.1}, {"distance_Å": 0.7, "r²SCAN_eV": {"double_zeta": 318.5, "triple_zeta": 316.9, "quadruple_zeta": 316.7}, "triple_over_quadruple_in_%": 0.1}, {"distance_Å": 1.2, "r²SCAN_eV": {"double_zeta": 34.29, "triple_zeta": 34.12, "quadruple_zeta": 34.06}, "triple_over_quadruple_in_%": 0.2}, {"distance_Å": 1.5, "r²SCAN_eV": {"double_zeta": 4.416, "triple_zeta": 4.347, "quadruple_zeta": 4.334}, "triple_over_quadruple_in_%": 0.3}], "against_VASP": {"about": "How close VASP's PAW files can come. These are other runs than those above: r²SCAN without spin and with Fermi smearing of 0.3 eV, for the pair and its atoms, so that both codes treat spin and occupations alike. The values are free energies. VASP had its PBE-made files, a cubic box of 11 Å and the stated cutoff. Its error is against PySCF with all electrons, and includes those of its frozen cores, its overlapping spheres, its cutoff and its box, and that of PySCF's basis. The box's reached 3.5% in tests with Cs, at 3 eV. VASP's error is given as a percentage only where the all-electron repulsion is over 3 eV. A null is a run that didn't converge or finish, as VASP's may not where its spheres overlap far.", "values": [{"distance_Å": 0.8, "all_electrons_eV": 192.4, "VASP_eV": {"Si and Se at 400 eV": 160.5, "Si_sv_GW and Se_sv_GW at 900 eV": 332.8}, "error_in_%": {"Si and Se at 400 eV": -16.6, "Si_sv_GW and Se_sv_GW at 900 eV": 72.9}}, {"distance_Å": 0.9, "all_electrons_eV": 123.0, "VASP_eV": {"Si and Se at 400 eV": 116.7, "Si_sv_GW and Se_sv_GW at 900 eV": 189.0}, "error_in_%": {"Si and Se at 400 eV": -5.2, "Si_sv_GW and Se_sv_GW at 900 eV": 53.6}}, {"distance_Å": 1.0, "all_electrons_eV": 80.9, "VASP_eV": {"Si and Se at 400 eV": 82.72, "Si_sv_GW and Se_sv_GW at 900 eV": 108.4}, "error_in_%": {"Si and Se at 400 eV": 2.2, "Si_sv_GW and Se_sv_GW at 900 eV": 34.0}}, {"distance_Å": 1.1, "all_electrons_eV": 53.14, "VASP_eV": {"Si and Se at 400 eV": 56.1, "Si_sv_GW and Se_sv_GW at 900 eV": 62.79}, "error_in_%": {"Si and Se at 400 eV": 5.6, "Si_sv_GW and Se_sv_GW at 900 eV": 18.2}}, {"distance_Å": 1.2, "all_electrons_eV": 33.78, "VASP_eV": {"Si and Se at 400 eV": 35.68, "Si_sv_GW and Se_sv_GW at 900 eV": 36.43}, "error_in_%": {"Si and Se at 400 eV": 5.6, "Si_sv_GW and Se_sv_GW at 900 eV": 7.9}}, {"distance_Å": 1.3, "all_electrons_eV": 20.08, "VASP_eV": {"Si and Se at 400 eV": 20.87, "Si_sv_GW and Se_sv_GW at 900 eV": 20.59}, "error_in_%": {"Si and Se at 400 eV": 4.0, "Si_sv_GW and Se_sv_GW at 900 eV": 2.5}}, {"distance_Å": 1.4, "all_electrons_eV": 10.52, "VASP_eV": {"Si and Se at 400 eV": 10.71, "Si_sv_GW and Se_sv_GW at 900 eV": 10.58}, "error_in_%": {"Si and Se at 400 eV": 1.8, "Si_sv_GW and Se_sv_GW at 900 eV": 0.6}}, {"distance_Å": 1.5, "all_electrons_eV": 4.011, "VASP_eV": {"Si and Se at 400 eV": 3.993, "Si_sv_GW and Se_sv_GW at 900 eV": 4.027}, "error_in_%": {"Si and Se at 400 eV": -0.5, "Si_sv_GW and Se_sv_GW at 900 eV": 0.4}}, {"distance_Å": 1.6, "all_electrons_eV": -0.28, "VASP_eV": {"Si and Se at 400 eV": -0.332, "Si_sv_GW and Se_sv_GW at 900 eV": -0.27}}, {"distance_Å": 1.8, "all_electrons_eV": -4.636, "VASP_eV": {"Si and Se at 400 eV": -4.66, "Si_sv_GW and Se_sv_GW at 900 eV": -4.638}}, {"distance_Å": 2.0, "all_electrons_eV": -5.896, "VASP_eV": {"Si and Se at 400 eV": -5.912, "Si_sv_GW and Se_sv_GW at 900 eV": -5.905}}]}, "run_times": ["a free atom's levels in PySCF, in r²SCAN and then Hartree–Fock, to choose its frozen core, 2 runs (1 atoms): 2 to 7 s each on 16 vCPUs (AMD EPYC).", "all-electron runs of a free atom in PySCF: a search of its configurations in r²SCAN, and then LDA, PBE0, ωB97M-V, Hartree–Fock, MP2 and CCSD(T), 2 runs (1 atoms): 12 to 38 s each on 16 vCPUs (AMD EPYC, Intel Xeon).", "all-electron runs of the pair at each distance in PySCF: a search of its configurations in r²SCAN, and then LDA, PBE0, ωB97M-V, Hartree–Fock, MP2 and CCSD(T) (2 atoms): 3,550 s on 32 vCPUs (Intel Xeon).", "a search of the pair's configurations, in all-electron Hartree–Fock in PySCF (2 atoms): 101 s on 16 vCPUs (AMD EPYC).", "all-electron r²SCAN single points without spin in PySCF, of the pair and its atoms (2 atoms): 58 s on 16 vCPUs (AMD EPYC)."]}